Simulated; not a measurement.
{"formula": "Ac2MgH8", "space_group": "Imm2", "property": "refractive index and optical absorption", "method": {"name": "r²SCAN by independent particles, moved to HSE06's gap, without excitons, local fields, phonons or spin–orbit coupling", "program": "dft", "known_error": "In our tests on 54 crystals with direct gaps over 1.2 eV, it missed the refractive index measured below the gap by 3% on average, while Abbe numbers were about a quarter too high, and absorption near the edge was often only half the measured."}, "notes": ["The onsets share the error of HSE06's gap. In our tests on 150 semiconductors to which it gave 1 to 4 eV, HSE06 missed the measured gap by 0.3 eV on average, and was up to about 1 eV too narrow in ionic ones.", "The remaining notes are on the crystal's structure and ground state.", "The gap in r²SCAN is typically 20 to 30% too narrow, by our tests."], "values": {"refractive_index_at_long_wavelengths": 2.26, "electronic_permittivity": 5.13, "refractive_index_at_589_nm": 2.38, "refractive_index_at_589_nm_by_polarisation": {"along a": 2.34, "along b": 2.37, "along c": 2.42}, "birefringence_at_long_wavelengths": 0.047, "birefringence_at_589_nm": 0.075, "abbe_number": 15, "onset_of_direct_absorption_at_1_per_μm_eV": 3.63, "onset_above_band_gap_eV": 0.74, "onset_of_direct_absorption_at_10_per_μm_eV": 3.74, "direct_absorption_at_589_nm_per_μm": 0, "efficiency_of_an_ideal_solar_cell_0.5_μm_thick_by_direct_absorption_percent": 0.6}, "structure": {"cell": {"a": 5.232, "b": 11.904, "c": 4.242}, "sites": [["Ac", "4d", 0, 0.3281, 0], ["Mg", "2a", 0, 0, 0.1136], ["H", "4c", 0.2501, 0, 0.4703], ["H", "4d", 0, 0.2055, 0.4965], ["H", "8e", 0.2416, 0.1293, 0.0026]], "relaxed_in": "r²SCAN", "starting_structure": "a calculated one from the Alexandria database"}, "ground_state": {"method": "r²SCAN", "program": "dft", "energy_above_hull_meV_per_atom": 32, "magnetic_order": "none"}, "notes_on_the_results": {"notes": ["Every transition is moved up by 0.35 eV, which makes the least direct gap 3.46 eV, as in HSE06. The band gap in HSE06 is 2.89 eV, and without phonons nothing is absorbed between the two.", "The transition across r²SCAN's least direct gap, at Γ, is forbidden or nearly so: its Kane energy 2|p|²/m is under 0.01 eV. The first transition at that point whose mean Kane energy is 1 eV or more lies 0.50 eV higher.", "Some polarisation reaches 1 per μm at 3.61 eV, and at 3.98 eV all of them do, a spread of 0.37 eV. By axis, it is first reached at 3.98 eV along a, 3.92 eV along b and 3.61 eV along c.", "Up to 10 eV, the mean ε₂, smoothed by 0.1 eV, has peaks of 6.1 at 4.6 eV and 7.8 at 7.0 eV.", "Sunlight (AM1.5G) offers 2.5 mA/cm² above the band gap of 2.89 eV, of which a film 500 nm thick on a mirror, with no reflection at its front, absorbs 0.3 by direct transitions. With only the radiative loss of a perfect absorber with that gap, a film's efficiency would be 0.6%. With so indirect a gap a real film also absorbs with a phonon's help, as silicon does, and could be far more efficient."]}, "run_times": {"this_property": ["HSE06 single point with band energies (11 atoms, 72 k-points, bands at 4 k-points): 18 s on 16 vCPUs (Intel Xeon).", "r²SCAN single point with independent-particle optics, 2 runs (11 atoms, 144 k-points): 16 s (1 k-point for the optics, 42 empty bands) and 2.2 min (55 empty bands, k·p interpolation between the k-points) on 4 vCPUs (Intel Xeon).", "Together these used 15 vCPU-minutes."]}}